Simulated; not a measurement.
{"formula": "SrPt3Zn2", "space_group": "P6/mmm", "property": "relaxed structure and formation energy", "method": {"name": "r²SCAN", "program": "our DFT code", "known_error": "On alloys and other crystals with few anions or none in our tests, it missed measured formation enthalpies by 0.05 eV per atom and volumes by 1.5% on average. Its competing phases and elements may have used one too. Put on one zero, their energies agreed within 0.13 meV per atom in nine of ten, but about one magnetic run in fifty ended in another state."}, "notes": ["A learned potential took the relaxation's first steps, and DFT finished it. No distortion of lower symmetry was looked for, except any that an order of spins or orbitals brings, so the crystal may be unstable against one.", "The values with spin–orbit coupling rest on a further run, with no atom moved. All the others leave it out. In our tests on six compounds, our DFT code and VASP differed by 0.01 eV per atom on average in the coupling's effect on the formation energy.", "The hull is built from a list of measured and predicted phases of these elements, in the same method. Most of those were relaxed by a learned potential and then loosely by DFT, which in a few left the potential's cell as it was.", "In our tests the cohesive energies of 22 transition metals missed by 0.4 eV per atom on average, and a compound carries its elements' errors in proportion.", "The states at the Fermi level are averaged over about 0.1 eV.", "The formation energy is relative to fcc Sr (ferromagnetic in r²SCAN, unlike the real metal; the moments lower it by about 8 meV per atom), fcc Pt and hcp Zn.", "Our list of phases has no other structure of this formula, so none was compared."], "structure": {"cell": {"a": 5.62, "c": 3.977}, "sites": [["Sr", "1a", 0, 0, 0], ["Pt", "3g", 0.5, 0, 0.5], ["Zn", "2c", "1/3", "2/3", 0]], "relaxed_in": "r²SCAN", "before_relaxation": {"source": "a calculated one from the Alexandria database", "space_group": "P6/mmm", "cell": {"a": 5.647, "c": 4.053}, "sites": [["Sr", "1a", 0, 0, 0], ["Pt", "3g", 0.5, 0, 0.5], ["Zn", "2c", "1/3", "2/3", 0]]}}, "values": {"formation_energy_eV_per_atom": -0.828, "energy_above_hull_meV_per_atom": 0, "cohesive_energy_eV_per_atom": 4.46, "band_gap_eV": 0.0, "states_at_fermi_level_per_eV_per_atom": 0.33, "unenhanced_sommerfeld_coefficient_mJ_per_K2_per_mol_of_atoms": 0.79, "density_g_per_cm3": 12.27, "volume_Å3_per_atom": 18.13, "magnetic_order": "none", "formation_energy_with_spin_orbit_eV_per_atom": -0.799, "band_gap_with_spin_orbit_eV": 0.0, "states_at_fermi_level_with_spin_orbit_per_eV_per_atom": 0.34, "dimensions_of_bonding": 3, "is_polar": false, "nearest_neighbours_Å": {"Pt–Zn": 2.57, "Sr–Zn": 3.24}, "neighbours": {"Sr": "6 Zn at 3.24 Å, 12 Pt at 3.44 Å and 2 Sr at 3.98 Å", "Pt": "4 Zn at 2.57 Å, 4 Pt at 2.81 Å and 4 Sr at 3.44 Å [icosahedron]", "Zn": "6 Pt at 2.57 Å, 3 Sr at 3.24 Å and 3 Zn at 3.24 Å"}, "lowest_mixture_of_other_formulas": [{"formula": "SrPt2Zn", "space_group": "R-3m", "share_of_atoms": 0.667, "formation_energy_eV_per_atom": -0.86, "structure_is_by_analogy": true}, {"formula": "PtZn", "space_group": "P4/mmm", "share_of_atoms": 0.333, "formation_energy_eV_per_atom": -0.632, "structure_is_from": "the Materials Project"}], "energy_above_that_mixture_meV_per_atom": -45}, "notes_on_the_results": {"notes": ["The relaxed crystal is itself among the listed phases, one from Alexandria.", "No lower state came from starting with parallel spins."]}, "run_times": {"relaxation_and_ground_state": ["The learned potential PET-MAD, first guess at the structure, which DFT may not use (6 atoms): 8 s on 4 vCPUs (Intel Xeon).", "Our DFT code, r²SCAN single point, 5 runs (6 atoms): from 9 s (96 k-points, spin-polarised) to 16 s (1,053 k-points) on 4 vCPUs (AMD EPYC), summing to 61 s.", "Our DFT code, r²SCAN relaxation (6 atoms, 490 k-points, 4 steps): 14 s on 4 vCPUs (AMD EPYC).", "Our DFT code, r²SCAN single point with band energies (6 atoms, 490 k-points, bands at 185 k-points): 15 s on 4 vCPUs (AMD EPYC).", "Our DFT code, r²SCAN single point with density of states (6 atoms, 200 k-points, 1,600-point k-mesh for the density of states): 12 s on 4 vCPUs (AMD EPYC).", "Our DFT code, r²SCAN+SOC single point with density of states (6 atoms, 200 k-points, 1,600-point k-mesh for the density of states): 18 s on 16 vCPUs (AMD EPYC).", "Together these used 12 vCPU-minutes."]}}